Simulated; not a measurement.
{"series": "elimination from an adsorbed fragment, as the site changes (reaction: PH₂* + H* → PH* + H₂(g); crystal: Si; face: (001)-2×1; cover of the other sites: H)", "what_changes": "the site", "about": "These values are gathered from the members' own records, and the series may have further members that aren't given here. A pair of members is compared in the methods that have both. The methods disagree on it if two put it in opposite orders, each by more than any stated margin, and it's otherwise too close to tell if one is within that margin. Signs are counted likewise. A percentage is null where the mean size is within the margin. Agreement between methods doesn't show that they're right.", "quantities": [{"quantity": "the barrier from the lowest earlier minimum on the surface to the saddle, in eV", "methods_and_checks": ["Plane-wave PAW DFT on slabs in the DFT code, with no zero-point terms. A learned potential proposed the structures, r²SCAN+rVV10 converged them, and any other method is a single point on those. This sort of step hasn't been checked against measurements. Where 17 of our saddles' energies from the gas were set against experiments, mostly for small molecules on silicon and metals, r²SCAN+rVV10 was off by 0.38 eV on average (70% of their mean size), and too low in 16. On the same structures the error was 0.30 eV (55%) in rev-vdW-DF2, 0.28 eV (51%) in RPBE. RPBE has no dispersion term, so can put a state that dispersion binds, as it does a large adsorbed molecule, far too high. The methods' agreement is therefore also counted without it. A value “on a cluster” is a hybrid's on the slab, corrected to the named method on a cluster that is cut from it, and so isn't independent of that hybrid's."], "members": [{"member": "at neighbouring atoms of two dimers in one row (Si–PH₂ and Si–H)", "r²SCAN+rVV10": 2.38, "HSE06-D3(BJ)": 2.42, "rev-vdW-DF2": 2.3, "RPBE": 2.28}, {"member": "at the two atoms of one dimer (Si–PH₂ and Si–H)", "note": "Its own record lists a doubt.", "r²SCAN+rVV10": 2.45, "HSE06-D3(BJ)": 2.5, "rev-vdW-DF2": 2.29, "RPBE": 2.31}], "agreement": {"margin": 0.03, "all methods but RPBE": {"on_each_member's_sign": {"agree": 2, "disagree": 0}, "on_each_pair's_order": {"agree": 0, "disagree": 0, "too_close_to_tell": 1}}, "all methods": {"on_each_member's_sign": {"agree": 2, "disagree": 0}, "on_each_pair's_order": {"agree": 0, "disagree": 0, "too_close_to_tell": 1}}, "HSE06-D3(BJ) against r²SCAN+rVV10": {"on_each_member's_sign": {"agree": 2, "disagree": 0}, "on_each_pair's_order": {"agree": 1, "disagree": 0}, "mean_difference": 0.045, "mean_absolute_difference_as_percent_of_the_mean_size": 1.9, "mean_absolute_difference_in_changes_between_members_as_percent_of_their_mean_size": 14.3}, "rev-vdW-DF2 against r²SCAN+rVV10": {"on_each_member's_sign": {"agree": 2, "disagree": 0}, "on_each_pair's_order": {"agree": 0, "disagree": 0, "too_close_to_tell": 1}, "mean_difference": -0.12, "mean_absolute_difference_as_percent_of_the_mean_size": 5.0, "mean_absolute_difference_in_changes_between_members_as_percent_of_their_mean_size": 114.3}, "RPBE against r²SCAN+rVV10": {"on_each_member's_sign": {"agree": 2, "disagree": 0}, "on_each_pair's_order": {"agree": 0, "disagree": 0, "too_close_to_tell": 1}, "mean_difference": -0.12, "mean_absolute_difference_as_percent_of_the_mean_size": 5.0, "mean_absolute_difference_in_changes_between_members_as_percent_of_their_mean_size": 57.1}}}, {"quantity": "the largest rise on the whole way from the reactants to the products, any desorption included, in eV", "methods_and_checks": ["Plane-wave PAW DFT on slabs in the DFT code, with no zero-point terms. A learned potential proposed the structures, r²SCAN+rVV10 converged them, and any other method is a single point on those. This sort of step hasn't been checked against measurements. Where 17 of our saddles' energies from the gas were set against experiments, mostly for small molecules on silicon and metals, r²SCAN+rVV10 was off by 0.38 eV on average (70% of their mean size), and too low in 16. On the same structures the error was 0.30 eV (55%) in rev-vdW-DF2, 0.28 eV (51%) in RPBE. RPBE has no dispersion term, so can put a state that dispersion binds, as it does a large adsorbed molecule, far too high. The methods' agreement is therefore also counted without it. A value “on a cluster” is a hybrid's on the slab, corrected to the named method on a cluster that is cut from it, and so isn't independent of that hybrid's."], "members": [{"member": "at neighbouring atoms of two dimers in one row (Si–PH₂ and Si–H)", "r²SCAN+rVV10": 2.38, "HSE06-D3(BJ)": 2.42, "rev-vdW-DF2": 2.3, "RPBE": 2.28}, {"member": "at the two atoms of one dimer (Si–PH₂ and Si–H)", "note": "Its own record lists a doubt.", "r²SCAN+rVV10": 2.45, "HSE06-D3(BJ)": 2.5, "rev-vdW-DF2": 2.29, "RPBE": 2.31}], "agreement": {"margin": 0.03, "all methods but RPBE": {"on_each_member's_sign": {"agree": 2, "disagree": 0}, "on_each_pair's_order": {"agree": 0, "disagree": 0, "too_close_to_tell": 1}}, "all methods": {"on_each_member's_sign": {"agree": 2, "disagree": 0}, "on_each_pair's_order": {"agree": 0, "disagree": 0, "too_close_to_tell": 1}}, "HSE06-D3(BJ) against r²SCAN+rVV10": {"on_each_member's_sign": {"agree": 2, "disagree": 0}, "on_each_pair's_order": {"agree": 1, "disagree": 0}, "mean_difference": 0.045, "mean_absolute_difference_as_percent_of_the_mean_size": 1.9, "mean_absolute_difference_in_changes_between_members_as_percent_of_their_mean_size": 14.3}, "rev-vdW-DF2 against r²SCAN+rVV10": {"on_each_member's_sign": {"agree": 2, "disagree": 0}, "on_each_pair's_order": {"agree": 0, "disagree": 0, "too_close_to_tell": 1}, "mean_difference": -0.12, "mean_absolute_difference_as_percent_of_the_mean_size": 5.0, "mean_absolute_difference_in_changes_between_members_as_percent_of_their_mean_size": 114.3}, "RPBE against r²SCAN+rVV10": {"on_each_member's_sign": {"agree": 2, "disagree": 0}, "on_each_pair's_order": {"agree": 0, "disagree": 0, "too_close_to_tell": 1}, "mean_difference": -0.12, "mean_absolute_difference_as_percent_of_the_mean_size": 5.0, "mean_absolute_difference_in_changes_between_members_as_percent_of_their_mean_size": 57.1}}}, {"quantity": "the reaction energy, in eV", "methods_and_checks": ["Plane-wave PAW DFT on slabs in the DFT code, with no zero-point terms. A learned potential proposed the structures, r²SCAN+rVV10 converged them, and any other method is a single point on those. This sort of step hasn't been checked against measurements. Where 17 of our saddles' energies from the gas were set against experiments, mostly for small molecules on silicon and metals, r²SCAN+rVV10 was off by 0.38 eV on average (70% of their mean size), and too low in 16. On the same structures the error was 0.30 eV (55%) in rev-vdW-DF2, 0.28 eV (51%) in RPBE. RPBE has no dispersion term, so can put a state that dispersion binds, as it does a large adsorbed molecule, far too high. The methods' agreement is therefore also counted without it. A value “on a cluster” is a hybrid's on the slab, corrected to the named method on a cluster that is cut from it, and so isn't independent of that hybrid's."], "members": [{"member": "at neighbouring atoms of two dimers in one row (Si–PH₂ and Si–H)", "r²SCAN+rVV10": 1.53, "HSE06-D3(BJ)": 1.59, "rev-vdW-DF2": 1.35, "RPBE": 1.27}, {"member": "at the two atoms of one dimer (Si–PH₂ and Si–H)", "note": "Its own record lists a doubt.", "r²SCAN+rVV10": 1.14, "CCSD(T) on a cluster": 1.24, "HSE06-D3(BJ)": 1.22, "rev-vdW-DF2": 1.07, "RPBE": 0.99, "ωB97M-V on a cluster": 1.3}], "agreement": {"margin": 0.03, "all methods but RPBE and CCSD(T) on a cluster and ωB97M-V on a cluster": {"on_each_member's_sign": {"agree": 2, "disagree": 0}, "on_each_pair's_order": {"agree": 1, "disagree": 0}}, "all methods": {"on_each_member's_sign": {"agree": 2, "disagree": 0}, "on_each_pair's_order": {"agree": 1, "disagree": 0}}, "HSE06-D3(BJ) against r²SCAN+rVV10": {"on_each_member's_sign": {"agree": 2, "disagree": 0}, "on_each_pair's_order": {"agree": 1, "disagree": 0}, "mean_difference": 0.07, "mean_absolute_difference_as_percent_of_the_mean_size": 5.2, "mean_absolute_difference_in_changes_between_members_as_percent_of_their_mean_size": 5.1}, "rev-vdW-DF2 against r²SCAN+rVV10": {"on_each_member's_sign": {"agree": 2, "disagree": 0}, "on_each_pair's_order": {"agree": 1, "disagree": 0}, "mean_difference": -0.125, "mean_absolute_difference_as_percent_of_the_mean_size": 9.4, "mean_absolute_difference_in_changes_between_members_as_percent_of_their_mean_size": 28.2}, "RPBE against r²SCAN+rVV10": {"on_each_member's_sign": {"agree": 2, "disagree": 0}, "on_each_pair's_order": {"agree": 1, "disagree": 0}, "mean_difference": -0.205, "mean_absolute_difference_as_percent_of_the_mean_size": 15.4, "mean_absolute_difference_in_changes_between_members_as_percent_of_their_mean_size": 28.2}}}]}